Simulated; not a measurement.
{"subject": "A step of wet etching: the Si–O bond of Si(CH₃)₂–O in the ring Si(CH₃)₂O(SiH₂O), attacked in water by F⁻, with 3 further water molecules", "context": "The cluster is a free molecule that stands for one site of a low-k organosilicate, with no lattice to hold it. The etchant is met in ammonium fluoride and buffered HF. Clusters and etchants are crossed systematically, so this needn't be a workable etch, and one step's rate isn't a film's etch rate.", "cluster_smiles": "C[Si:1]1(C)O[SiH2][O:2]1", "etchant_smiles": "[F-:3]", "numbered_atoms": "1 is the centre, 2 leaves it, and 3 or an atom like it attacks. Protons on N, O, S and halogens are free to move, so the names are of the starting forms.", "total_charge": -1, "method": {"search": "A learned potential (OrbMol-v2), with a correction for the solvent that we fitted to DFT, searched at random for the complexes, intermediates and saddles, with protons passing directly or by way of the other molecules. It kept only paths on which the named etchant breaks the named bond, though a water may bind the centre too, and which leave the cluster's other bonds whole. So an attack by another of the molecules, on another bond or on a capping group may be faster. Most of that search ran on a quicker network that we taught to copy the potential, which then refined the lowest. All structures are closed shells, so no path by way of radicals, or of the solid's own electrons and holes, was searched.", "structures_and_vibrations": "B3LYP-D4 in PySCF, in a C-PCM continuum of water with SMD's radii (but at least 2 Å for metals), then converged the lowest candidates, followed each saddle downhill to both its ends by relaxations in short steps, and gave the vibrations, by differences of its forces. Its basis is def2-SVP on H to F, and def2-TZVP on heavier atoms without the main groups' f functions, with diffuse functions on N, chalcogens and halogens. Every structure, vibration and energy here is from DFT or beyond. ", "energies": "Final energies are single points by PySCF, in the def2-TZVPD basis with density fitting, in SMD's continuum of water at 25 °C, with SMD18's radii for Br and I and at least 2 Å for each metal. Elements past Kr have def2's scalar-relativistic core potentials, and there is no other relativity, no spin–orbit coupling and no counterpoise correction. The second continuum is C-PCM, with 1.2 times the van der Waals radii (1.32 Å for H, and at least 2.4 Å for metals) and no surface tensions. The values in a vacuum are on the same structures. There most ions with two or more negative charges don't bind their last electrons, which only the basis holds in. CCSD(T) is a composite estimate of its basis limit in a vacuum, with ωB97M-V's solvation energy added: Hartree–Fock in quadruple zeta, MP2's correlation extrapolated from triple and quadruple zeta (both by PySCF), and Psi4's DLPNO-CCSD(T) less its local MP2 in triple zeta, with its normal cut-offs, but for a tight one on pairs and looser ones on triples. The bases are jun-cc-pV(n+d)Z for H, B to F and Al to Cl, cc-pwCVnZ for the d block, and aug-cc-pwCVnZ less its highest diffuse shell for the heavier p block, with core potentials from Cu on. The d block's outer cores and the heavier p block's d shells are correlated, and other cores are frozen. On 14 small reactions of ours, the local approximation was 0.014 eV (0.6% of their mean size) from canonical CCSD(T) on average, and at most 0.04 eV (3%), and bound every complex a little too weakly.", "charges_and_bond_orders": "Charges, Wiberg's bond orders (both in intrinsic atomic orbitals) and frontier levels are ωB97M-V's in SMD. Atoms are numbered by their lines in that point's own structure, and angles are in degrees.", "free_energies": "A free energy adds to each method's energy the zero-point and thermal terms of a rigid rotor and harmonic oscillator, with Grimme's free-rotor entropy for soft modes, at 1 mol/L. Each state is the lowest arrangement that was found for it, with no symmetry number or entropy of conformers, so values are for one bond. Changes of conformer and of hydrogen bonds, the moves of protons away from an intermediate's centre or within the reactants' and products' complexes, and a metal's uptake of water are all taken to be fast.", "barriers_and_rates": "The barrier is the largest rise in free energy along the path, from the separate reactants, their complex, or any intermediate that is reached before that rise's top. B3LYP-D4, with estimated thermal terms, judges which minima off the path are so reached. But where such a minimum seemed deep enough to raise the barrier, and its way in lay within about 30 kJ/mol of that top, ωB97M-V at 25 °C settles it for all methods. Every method's barrier is along the path that is lowest by ωB97M-V, which needn't be its own lowest. Rates are Eyring's, with no tunnelling or recrossing. The continuum is that of pure water at 25 °C at every temperature, which is a rough stand-in for a hot or concentrated bath, and its own entropy is counted in the energy. Bringing molecules together costs a gas's entropy here, so a barrier from the separate reactants probably grows too fast with temperature, by roughly 15 kJ/mol in 100 K, and these rates give no reliable activation energy."}, "known_errors": "These calculations missed their check against measurements, in every method. On 31 measured rates of molecules in water, ωB97M-V's barriers are 13 kJ/mol (17%) off on average, which is over a hundredfold in rate. It orders 49 of 53 clearly different pairs of molecules' rates rightly, but its differences are about as far off as the measured ones are large. Against 19 etch rates of Si, Ge and their compounds, each taken as one site's barrier, it's 27 kJ/mol (30%) off, and orders only 16 of 21 clear pairs rightly, so it doesn't predict selectivities. Its 22 activation energies are 30 kJ/mol (51%) too low on average. No molecule tested an oxidation, fluoride's attack on Si, or any bond of Si or Ge but Si–O, and nothing tested HfO₂, ZrO₂, a low-k film or any III–V compound but AlN. For Si–O bonds, ωB97M-V's barriers are 13 kJ/mol (19%) too high on average for four methylsiloxanes with H₃O⁺ and OH⁻, but 30 (30%) too low against six etch rates of silica. In our own tests, three new searches in place of the one, with an earlier and less thorough way of following them up, moved 102 barriers by 4 kJ/mol (6%) on average, 13 of them by over 10, and by at most 26. Converging and vibrating the structures again in a triple-zeta basis on every atom moved 21 smaller cases' barriers by 1.2 kJ/mol (1.4%) on average, and by at most 4. The forces leave out the grid's response. Adding it, on a finer grid, moved 34 structures' free energies by 0.3 kJ/mol on average (0.4% of a typical barrier), and by at most 3.", "separate_reactants": {"about": "The zero of every level is the cluster alone at 1 mol/L, and the etchant together with its waters at 1 mol/L, each in the continuum.", "cluster": {"centre": "Si2", "centre's_charge": 1.71, "centre's_neighbours": [{"atoms": "Si2–O6", "group": "O(Si), which leaves", "length_ang": 1.71, "bond_order": 0.67, "charge": -1.05, "hydrogen_bonds_accepted": 0}, {"atoms": "Si2–C1", "group": "CH₃", "length_ang": 1.841, "bond_order": 0.84, "charge": -0.92, "angle_from_the_leaving_atom": 113}, {"atoms": "Si2–C3", "group": "CH₃", "length_ang": 1.841, "bond_order": 0.84, "charge": -0.92, "angle_from_the_leaving_atom": 113}, {"atoms": "Si2–O4", "group": "O(Si)", "length_ang": 1.71, "bond_order": 0.67, "charge": -1.05, "hydrogen_bonds_accepted": 0, "angle_from_the_leaving_atom": 87}], "highest_filled_eV": -10.425, "lowest_empty_eV": 1.013}, "etchant_with_its_waters": {"molecules": "F⁻ + 3 H₂O", "highest_filled_eV": -11.043, "imaginary_modes_counted_as_real_per_cm": ["44i"]}}, "mechanism": "associative: the centre takes a new group, and the bond breaks afterwards", "lowest_path_found": [{"point": "saddle 1", "what": "Between the two ends of its descents, Si2–F7 forms.", "unstable_mode_per_cm": "77i", "that_mode_mostly_changes": ["Si2–F7"], "free_energy_at_25_C_kJ_per_mol": {"ωB97M-V": 34.7, "PBE0-D3(BJ)": 40.3, "r²SCAN-D4": 32.9, "LC-ωPBE-D3(BJ)": 40.1, "CCSD(T)": 39.2, "ωB97M-V in C-PCM": 39.4}, "energy_without_thermal_terms_by_ωB97M-V_kJ_per_mol": -24.9, "centre": "Si2", "centre's_charge": 1.68, "centre's_neighbours": [{"atoms": "Si2–O6", "group": "O(Si), which leaves", "length_ang": 1.744, "bond_order": 0.62, "charge": -1.06, "hydrogen_bonds_accepted": 0}, {"atoms": "Si2–C1", "group": "CH₃", "length_ang": 1.846, "bond_order": 0.84, "charge": -0.91, "angle_from_the_leaving_atom": 107}, {"atoms": "Si2–C3", "group": "CH₃", "length_ang": 1.845, "bond_order": 0.84, "charge": -0.91, "angle_from_the_leaving_atom": 107}, {"atoms": "Si2–O4", "group": "O(Si)", "length_ang": 1.714, "bond_order": 0.68, "charge": -1.02, "hydrogen_bonds_accepted": 1, "angle_from_the_leaving_atom": 86}, {"atoms": "Si2–F7", "group": "F", "length_ang": 2.705, "bond_order": 0.08, "charge": -0.67, "hydrogen_bonds_accepted": 3, "angle_from_the_leaving_atom": 163}], "other_imaginary_modes_counted_as_real_per_cm": ["100i", "53i"]}, {"point": "intermediate 1", "what": "an adduct", "molecules": "Si₂C₂H₈O₂F⁻ + 3 H₂O", "free_energy_at_25_C_kJ_per_mol": {"ωB97M-V": 3.5, "PBE0-D3(BJ)": 11.8, "r²SCAN-D4": 2.0, "LC-ωPBE-D3(BJ)": 15.3, "CCSD(T)": 4.2, "ωB97M-V in C-PCM": 2.4}, "energy_without_thermal_terms_by_ωB97M-V_kJ_per_mol": -65.2, "centre": "Si2", "centre's_charge": 1.68, "centre's_neighbours": [{"atoms": "Si2–O6", "group": "O(Si), which leaves", "length_ang": 1.956, "bond_order": 0.41, "charge": -1.1, "hydrogen_bonds_accepted": 0}, {"atoms": "Si2–C1", "group": "CH₃", "length_ang": 1.869, "bond_order": 0.8, "charge": -0.91, "angle_from_the_leaving_atom": 93}, {"atoms": "Si2–C3", "group": "CH₃", "length_ang": 1.869, "bond_order": 0.8, "charge": -0.91, "angle_from_the_leaving_atom": 93}, {"atoms": "Si2–O4", "group": "O(Si)", "length_ang": 1.739, "bond_order": 0.65, "charge": -1.01, "hydrogen_bonds_accepted": 1, "angle_from_the_leaving_atom": 79}, {"atoms": "Si2–F7", "group": "F", "length_ang": 1.787, "bond_order": 0.42, "charge": -0.61, "hydrogen_bonds_accepted": 2, "angle_from_the_leaving_atom": 168}]}, {"point": "saddle 2", "what": "Between the two ends of its descents, Si2–O6 breaks.", "unstable_mode_per_cm": "149i", "that_mode_mostly_changes": ["Si2–O6"], "free_energy_at_25_C_kJ_per_mol": {"ωB97M-V": 7.6, "PBE0-D3(BJ)": 16.2, "r²SCAN-D4": 6.1, "LC-ωPBE-D3(BJ)": 20.7, "CCSD(T)": 8.1, "ωB97M-V in C-PCM": 9.6}, "energy_without_thermal_terms_by_ωB97M-V_kJ_per_mol": -59.7, "centre": "Si2", "centre's_charge": 1.7, "centre's_neighbours": [{"atoms": "Si2–O6", "group": "O(Si), which leaves", "length_ang": 2.212, "bond_order": 0.27, "charge": -1.14, "hydrogen_bonds_accepted": 0}, {"atoms": "Si2–C1", "group": "CH₃", "length_ang": 1.862, "bond_order": 0.82, "charge": -0.91, "angle_from_the_leaving_atom": 89}, {"atoms": "Si2–C3", "group": "CH₃", "length_ang": 1.862, "bond_order": 0.82, "charge": -0.91, "angle_from_the_leaving_atom": 89}, {"atoms": "Si2–O4", "group": "O(Si)", "length_ang": 1.702, "bond_order": 0.69, "charge": -1.01, "hydrogen_bonds_accepted": 1, "angle_from_the_leaving_atom": 76}, {"atoms": "Si2–F7", "group": "F", "length_ang": 1.733, "bond_order": 0.48, "charge": -0.6, "hydrogen_bonds_accepted": 2, "angle_from_the_leaving_atom": 168}], "other_imaginary_modes_counted_as_real_per_cm": ["11i"]}, {"point": "the products' complex", "molecules": "Si₂C₂H₈O₂F⁻ + 3 H₂O", "free_energy_at_25_C_kJ_per_mol": {"ωB97M-V": -58.3, "PBE0-D3(BJ)": -57.6, "r²SCAN-D4": -66.5, "LC-ωPBE-D3(BJ)": -51.8, "CCSD(T)": -63.6, "ωB97M-V in C-PCM": -60.4}, "energy_without_thermal_terms_by_ωB97M-V_kJ_per_mol": -114.8, "centre": "Si2", "centre's_charge": 1.78, "centre's_neighbours": [{"atoms": "Si2–O6", "group": "O(Si), which leaves", "length_ang": 3.744, "bond_order": 0, "charge": -1.04, "hydrogen_bonds_accepted": 3}, {"atoms": "Si2–C1", "group": "CH₃", "length_ang": 1.845, "bond_order": 0.83, "charge": -0.93}, {"atoms": "Si2–C3", "group": "CH₃", "length_ang": 1.847, "bond_order": 0.81, "charge": -0.94}, {"atoms": "Si2–O4", "group": "O(Si)", "length_ang": 1.632, "bond_order": 0.77, "charge": -1.01, "hydrogen_bonds_accepted": 0}, {"atoms": "Si2–F7", "group": "F", "length_ang": 1.648, "bond_order": 0.59, "charge": -0.59, "hydrogen_bonds_accepted": 1}], "imaginary_modes_counted_as_real_per_cm": ["72i", "47i"]}], "barrier": {"at_25_C_kJ_per_mol": {"ωB97M-V": 34.7, "PBE0-D3(BJ)": 40.3, "r²SCAN-D4": 32.9, "LC-ωPBE-D3(BJ)": 40.1, "CCSD(T)": 39.2, "ωB97M-V in C-PCM": 39.4}, "range_over_the_methods_kJ_per_mol": 7.4, "that_range_as_percent_of_ωB97M-V's_barrier": 21, "by_ωB97M-V_it_runs": "from the separate reactants to saddle 1", "its_parts_by_ωB97M-V_kJ_per_mol": {"energy_in_a_vacuum": -56.7, "the_continuum": 31.8, "zero_point_energy": 6.3, "thermal_enthalpy": 0.8, "minus_T_times_entropy": 52.4}, "the_same_rise_by_the_structures'_B3LYP-D4_kJ_per_mol": 39.8}, "rates": [{"celsius": 25, "barrier_by_ωB97M-V_kJ_per_mol": 34.7, "log10_of_the_rate_per_second_with_1_mol_per_L_of_etchant": {"ωB97M-V": 6.7, "PBE0-D3(BJ)": 5.7, "r²SCAN-D4": 7.0, "LC-ωPBE-D3(BJ)": 5.8, "CCSD(T)": 5.9, "ωB97M-V in C-PCM": 5.9}, "log10_of_the_dilute_rate_constant_from_the_separate_reactants_by_ωB97M-V_L_per_mol_s": 6.7}, {"celsius": 80, "barrier_by_ωB97M-V_kJ_per_mol": 44.8, "log10_of_the_rate_per_second_with_1_mol_per_L_of_etchant": {"ωB97M-V": 6.2, "PBE0-D3(BJ)": 5.4, "r²SCAN-D4": 6.5, "LC-ωPBE-D3(BJ)": 5.4, "CCSD(T)": 5.6, "ωB97M-V in C-PCM": 5.5}}], "no_reactants'_complex": "By ωB97M-V at 25 °C, the lowest that was found lies above both the separate reactants and a saddle or held point that leads on from it, so it's left out, and the path starts from the separate reactants.", "net_reaction": {"about": "That bond's reaction with the neutral reagent, between separate molecules in the continuum with no explicit water, each at 1 mol/L but for water, which is pure. Against eight measured equilibria, ωB97M-V's net reactions are 28 kJ/mol (109%) too favourable for the four in which HF replaces a borate's OH, and 6 (47%) off on average for the rest. Against the NBS tables (Wagman et al., J. Phys. Chem. Ref. Data 11, Suppl. 2, 1982), ωB97M-V in SMD hydrates a lone HF 14 kJ/mol (43%) too weakly, and a water 4 kJ/mol (16%) too strongly, which by itself makes the side with HF too high.", "smiles": "C[Si]1(C)O[SiH2]O1 + F >> C[Si](C)(F)O[SiH2]O", "free_energy_at_25_C_kJ_per_mol": {"ωB97M-V": -118.5, "PBE0-D3(BJ)": -115.9, "r²SCAN-D4": -124.0, "LC-ωPBE-D3(BJ)": -116.0, "CCSD(T)": -119.0, "ωB97M-V in C-PCM": -120.4}, "energy_without_thermal_terms_by_ωB97M-V_kJ_per_mol": -152.6}, "other_saddles_or_held_points": {"about": "These are the structures' own B3LYP-D4 energies, with no thermal terms, above the separate reactants. None is on the paths above.", "list": [{"between": ["an adduct", "a side reaction's product"], "is_a_saddle": true, "energy_kJ_per_mol": -24.5, "changing_bonds_ang": ["Si–O 2.12", "F–H 1.08", "O–H 1.29"]}, {"between": ["the reactants' complex", "an adduct"], "is_a_saddle": true, "energy_kJ_per_mol": -22.8, "changing_bonds_ang": ["Si–O 2.88"]}]}, "starts_in_the_search": 10311, "series": ["Si(CH₃)₂ in a ring of O and SiH₂, in which what changes is the ring's size", "Si(CH₃)₂–O in the ring Si(CH₃)₂O(SiH₂O) with each etchant"], "structures_ang": {"the separate cluster": ["C 1.125 1.168 1.048", "Si 0.122 0.085 -0.052", "C 0.651 0.072 -1.816", "O -1.561 0.318 0.138", "Si -1.759 -1.229 0.760", "O -0.108 -1.485 0.586", "H 0.759 1.131 2.085", "H 1.082 2.212 0.694", "H 2.181 0.851 1.033", "H 0.601 1.091 -2.234", "H 1.694 -0.275 -1.897", "H 0.010 -0.589 -2.418", "H -2.584 -2.106 -0.092", "H -2.213 -1.246 2.164"], "saddle 1": ["C -1.384 1.240 -0.623", "Si 0.390 0.736 -0.533", "C 0.998 -0.501 -1.760", "O 1.109 0.689 1.022", "Si 1.996 2.084 0.741", "O 1.331 2.184 -0.781", "F -0.715 -1.471 0.573", "O -2.266 -2.387 -1.293", "O 1.636 -2.155 1.456", "O -1.897 -0.295 2.562", "H -1.652 1.861 0.247", "H -2.064 0.380 -0.669", "H -1.524 1.850 -1.531", "H 0.423 -1.435 -1.737", "H 0.914 -0.059 -2.767", "H 2.061 -0.729 -1.578", "H 3.456 1.858 0.751", "H 1.629 3.200 1.637", "H -2.272 -1.704 -1.979", "H -1.664 -2.023 -0.585", "H 1.967 -1.244 1.516", "H 0.716 -1.998 1.113", "H -1.749 0.652 2.428", "H -1.440 -0.731 1.791"], "intermediate 1": ["C 1.422 -1.591 1.057", "Si 0.551 0.059 0.938", "C -0.183 0.859 2.459", "O 0.559 0.914 -0.576", "Si 1.998 1.734 -0.356", "O 2.221 1.064 1.103", "F -1.003 -0.677 0.451", "O -0.890 0.378 -2.826", "O -2.939 0.842 -0.847", "O -1.136 -2.266 -1.767", "H 1.913 -1.816 0.094", "H 2.210 -1.562 1.825", "H 0.732 -2.418 1.284", "H 0.568 0.929 3.261", "H -1.061 0.315 2.839", "H -0.499 1.888 2.218", "H 1.804 3.206 -0.375", "H 2.997 1.380 -1.398", "H -0.325 0.617 -2.051", "H -1.022 -0.584 -2.700", "H -2.413 0.820 -1.672", "H -2.364 0.343 -0.234", "H -2.023 -2.655 -1.811", "H -1.118 -1.777 -0.916"], "saddle 2": ["C 1.476 -1.585 1.148", "Si 0.484 -0.025 0.926", "C -0.190 0.875 2.410", "O 0.613 0.818 -0.547", "Si 2.040 1.682 -0.346", "O 2.355 1.140 1.129", "F -0.998 -0.783 0.445", "O -0.964 0.485 -2.761", "O -2.996 0.836 -0.793", "O -1.160 -2.236 -1.920", "H 2.055 -1.796 0.234", "H 2.192 -1.480 1.977", "H 0.826 -2.451 1.347", "H 0.563 0.929 3.210", "H -1.094 0.384 2.803", "H -0.457 1.908 2.134", "H 1.765 3.139 -0.479", "H 3.003 1.308 -1.418", "H -0.356 0.661 -2.003", "H -1.080 -0.486 -2.714", "H -2.427 0.831 -1.593", "H -2.470 0.303 -0.170", "H -2.042 -2.632 -1.985", "H -1.136 -1.826 -1.032"], "the products' complex": ["C 2.726 -0.972 -2.204", "Si 1.577 -0.219 -0.972", "C 2.206 -0.149 0.764", "O 0.112 -0.930 -1.061", "Si -1.300 -1.230 -0.227", "O -1.808 0.036 0.607", "F 1.345 1.343 -1.442", "O -1.053 0.310 3.132", "O -4.372 0.717 0.744", "O -1.122 2.494 -0.214", "H 2.297 -0.934 -3.218", "H 3.692 -0.442 -2.212", "H 2.915 -2.028 -1.949", "H 1.498 0.388 1.414", "H 2.334 -1.169 1.162", "H 3.180 0.364 0.811", "H -2.266 -1.658 -1.277", "H -1.011 -2.402 0.650", "H -0.091 0.421 3.108", "H -1.319 0.201 2.171", "H -4.469 1.471 0.144", "H -3.407 0.457 0.671", "H -1.381 1.577 0.084", "H -0.285 2.358 -0.685"]}, "run_times": ["search by a learned potential (OrbMol-v2) plus a model of solvation (24 atoms): 626 s on 32 vCPUs (Intel Xeon).", "convergence of saddles, with the descents to their ends, by B3LYP-D4 in C-PCM water, in PySCF, 5 runs (24 atoms): 297 to 747 s each on 8 vCPUs (AMD EPYC).", "relaxation of the lowest candidates by B3LYP-D4 in C-PCM water, in PySCF, 6 runs (24 atoms): 74 to 2,135 s each on 8 vCPUs (AMD EPYC, Intel Xeon).", "vibrations by B3LYP-D4 in C-PCM water, in PySCF, 6 runs (16 to 24 atoms): 185 to 670 s each on 16 vCPUs (AMD EPYC, Intel Xeon).", "search by a learned potential (OrbMol-v2) plus a model of solvation, 3 runs (10 to 16 atoms): 17 to 170 s each on 16 vCPUs (AMD EPYC, Intel Xeon).", "relaxation of the lowest candidates by B3LYP-D4 in C-PCM water, in PySCF, 4 runs (2 to 16 atoms): 12 to 256 s each on 4 vCPUs (AMD EPYC, Intel Xeon).", "vibrations by B3LYP-D4 in C-PCM water, in PySCF, 3 runs (2 to 14 atoms): 7 to 333 s each on 4 vCPUs (AMD EPYC, Intel Xeon).", "search by a learned potential (OrbMol-v2) plus a model of solvation (2 atoms): 11 s on 4 vCPUs (AMD EPYC).", "def2-TZVPD single points in PySCF, in four functionals in SMD water, and in ωB97M-V also in C-PCM and a vacuum, 9 runs (2 to 24 atoms): 11 to 899 s each on 4 vCPUs (AMD EPYC, Intel Xeon)."]}